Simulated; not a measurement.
{"formula": "FeGa2SeS3", "space_group": "P1", "property": "band gap and magnetic moments under pressure", "method": {"name": "r²SCAN, from cells of slightly less and more volume with the shape and atoms relaxed, at 0 K", "program": "dft", "known_error": "In our tests of r²SCAN on nine mostly stiff crystals without moments, the gap's dE/d ln V was on average 1.0 eV from the measured one and its dE/dP 7 meV per GPa, though a soft crystal's error per GPa can be many times that, and those tests say nothing of a magnet's slopes."}, "notes": ["The remaining notes are on the crystal's structure and ground state.", "r²SCAN can choose the wrong magnetic order, or give one to a crystal that really has none."], "caution": "Some of these results are doubtful; see the notes after them.", "values": {"gap_slope_with_pressure_meV_per_GPa": -12.7, "gap_slope_with_log_volume_eV": 0.59, "least_direct_gap_slope_with_log_volume_eV": 0.41, "log_moment_slope_with_log_volume": 0.07, "hydrostatic_bulk_modulus_GPa": 46.1}, "structure": {"cell": {"a": 5.407, "b": 5.491, "c": 6.4, "alpha": 114.37, "beta": 114.25, "gamma": 90.8}, "sites": [["Fe", "1a", 0, 0, 0], ["Ga", "1a", 0.2315, 0.745, 0.4884], ["Ga", "1a", 0.485, 0.5052, 0.9918], ["Se", "1a", 0.6152, 0.1326, 0.7213], ["S", "1a", 0.112, 0.62, 0.7393], ["S", "1a", 0.3656, 0.3847, 0.2469], ["S", "1a", 0.8616, 0.8703, 0.2457]], "relaxed_in": "r²SCAN", "starting_structure": "a calculated one from the Open Quantum Materials Database"}, "ground_state": {"method": "r²SCAN", "program": "dft", "energy_above_hull_meV_per_atom": 15, "band_gap_eV": 0.62, "magnetic_order": "antiferromagnetic"}, "notes_on_the_results": {"notes": ["With 2% less and more volume (steps of 0.02 in ln V), and the shape and atoms relaxed, in the same magnetic order, the pressure changes by +0.96 and −0.89 GPa, which is a bulk modulus of 46.1 GPa. Each 1% of volume changes a by 0.37%, b by 0.34% and c by 0.27%, and the angles too.", "The r²SCAN gap changes by −12 meV when squeezed and by +12 meV when stretched, so dE/d ln V is 0.59 eV and dE/dP is −12.7 meV per GPa.", "The least direct gap changes by −9 meV when squeezed and by +8 meV when stretched, so its dE/d ln V is 0.41 eV and its dE/dP is −8.9 meV per GPa.", "The integral of the spin density's size, which is 0.56 μB per atom, changes by −0.14% when squeezed and by +0.14% when stretched, so d ln m/d ln V is 0.07.", "A slope of under 1 eV in the volume is within the method's error, so even its sign is unsure.", "The remaining notes are on the crystal's structure and ground state.", "Without a U, the gap in r²SCAN of a compound with moments on an open d shell can be several times too narrow."]}, "run_times": {"this_property": ["r²SCAN relaxation in a fixed cell, 9 runs (14 atoms, 140 k-points, spin-polarised): from 71 s (3 steps) to 3.5 min (5 steps) on 16 vCPUs (AMD EPYC), summing to 18 min.", "r²SCAN single point with band energies, 3 runs (14 atoms, 140 k-points, spin-polarised): from 34 s (bands at 56 k-points) to 52 s (bands at 63 k-points) on 16 vCPUs (AMD EPYC), summing to 2.1 min.", "Together these used 5.4 vCPU-hours."]}}